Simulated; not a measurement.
{"formula": "CsAg3Se2", "space_group": "P-3m1", "property": "effective masses", "method": {"name": "r²SCAN+rVV10 without spin–orbit coupling or phonons, as the bare bands' conductivity masses, averaged over each edge's carriers at 300 K", "program": "The DFT code and BoltzTraP2 26.3.1", "known_error": "In our tests against HSE06 with spin–orbit coupling, r²SCAN's mean masses were 8% off for the electrons of 12 semiconductors and 13% off for the holes of nine, which were mostly too light."}, "notes": ["A carrier's mass is the harmonic mean over directions.", "The distance to the next band is the least at one k-point, among the states within 0.1 eV of the edge.", "Spin–orbit coupling splits a degenerate valence top, and can make the holes' density-of-states mass lighter.", "Coordinates of k are in the reciprocal axes of the conventional cell.", "The remaining notes are on the crystal's structure and ground state.", "r²SCAN+rVV10 puts Cu's and Ag's filled d levels too high, so such a compound's gap is typically 0.6 to 1.1 eV too narrow, and can close."], "caution": "The crystal's structure or ground state is in some doubt; see the notes after the results.", "structure": {"cell": {"a": 5.94, "c": 6.162}, "sites": [["Cs", "1a", 0, 0, 0], ["Ag", "3f", 0.5, 0, 0.5], ["Se", "2d", "1/3", "2/3", 0.2053]], "relaxed_in": "r²SCAN+rVV10", "starting_structure": "a calculated one from the Open Quantum Materials Database"}, "values": {"electron_mass_mₑ": 0.44, "electron_masses_by_direction_mₑ": {"in the ab plane": 0.45, "along c": 0.42}, "electron_density_of_states_mass_mₑ": 0.66, "effective_density_of_conduction_states_at_300_K_per_cm3": 1.4e+19, "conduction_bottom_at": "near k = (0, 0, 0.14)", "distance_to_the_next_conduction_band_eV": 0.17, "hole_mass_mₑ": 0.67, "hole_masses_by_direction_mₑ": {"in the ab plane": 0.57, "along c": 1.0}, "hole_density_of_states_mass_mₑ": 1.1, "effective_density_of_valence_states_at_300_K_per_cm3": 2.8e+19, "valence_top_at": "A", "distance_to_the_next_valence_band_eV": 0.0}, "ground_state": {"method": "r²SCAN+rVV10", "program": "dft", "energy_above_hull_meV_per_atom": 56, "magnetic_order": "none"}, "notes_on_the_results": {"notes": ["Two bands meet at the valence top, to within 5 meV.", "The remaining notes are on the crystal's structure and ground state.", "The crystal lies 56 meV per atom above another structure of this formula, a measured one (COD 1509996) in space group C2/m."]}, "run_times": {"this_property": ["r²SCAN+rVV10 single point with band energies, 3 runs (6 atoms, 4×4×4 k-mesh): from 6 s (bands at 1 k-point) to 12 s (bands at 45 k-points) on 4 vCPUs (Intel Xeon), summing to 29 s.", "r²SCAN+rVV10 single point with band energies, 4 runs (6 atoms, 4×4×4 k-mesh): from 6 s (bands at 175 k-points) to 11 s (bands at 320 k-points) on 16 vCPUs, summing to 30 s.", "BoltzTraP2, band interpolation and Boltzmann transport (6 atoms, 4 bands, 401 irreducible k-points): 23 s on 4 vCPUs (Intel Xeon).", "Together these used 11 vCPU-minutes."]}}